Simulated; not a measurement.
{"material": "amorphous SiO₂/largely crystalline HfO₂ with an oxide layer of 75% Dy and 25% Tl", "family": "dipole layers between amorphous silica and largely crystalline hafnia", "design": {"dopant": "Tl", "codopant": "Dy", "share": 75}, "added_cations_1e14_per_cm2": {"Dy": 5.44, "Tl": 1.81}, "method": "Learned potentials made this structure. NEP89 quenched the two films, and PET-MAD relaxed them, and then, with every mass set to 25 u, melted the middle of the stack at 5000 K, held it at 3200 K for 4.5 ps, cooled it to 1400 K in 9 ps and then to 100 K, and relaxed it. r²SCAN in our DFT code at 500 eV (PAW, Γ point, dipole correction) then relaxed it for up to 12 steps, towards 0.12 eV/Å. Atoms tagged 0 stayed where the potentials put them, and those tagged 2 moved as one body. The undoped stacks' and crystalline oxides' values were calculated beforehand in our DFT code, with the same PAW files. A threshold shift is the vacuum step of a blank, which is the same stack with a layer of HfO₂, less this stack's. The learned potential is poor for open 4f shells, so it melted Y in place of Dy, and only the DFT relaxation tells the two apart. There Dy is trivalent, with its 4f electrons held in the core, so their levels are left out of the gap.", "check_against_measurements": "This method missed its check: for six elements, differences between mean shifts were 0.32 V off, where 0.25 was allowed and predicting no change gives 0.44. That supports a large change's direction, and not its size. The other quantities are unchecked. Measured with Dy alone, in other stacks: about −0.25 V from a 1 nm cap, of which an unknown share reached the interface (Van Elshocht et al., Journal of Vacuum Science and Technology B 27, 209, 2009). No measured shift was compared for Tl.", "limits": "There is no silicon channel, gate metal or fixed charge, and the layer was put at the interface by hand. The potentials have no explicit long-range electrostatics. PET-MAD's energies favour large dipoles more than r²SCAN's do, so it probably exaggerates differences between layers. The slab's free faces can set its gap. The melt's height is fixed by an assumed volume for each oxide, which the added thickness mostly repeats.", "note": "This is one small glass. Its step scatters from glass to glass by 0.6 to 1.2 V, depending on the layer, so only the mean of many is a prediction. A state's shares are as our DFT code divides it among the atoms, and another division would give other shares.", "caution": "Some of these results are doubtful; see the notes after them.", "zero_of_the_shifts": "The blank only adds HfO₂ to HfO₂, which should shift nothing, yet its vacuum step lies 0.26 ± 0.05 V from that of the stack with no layer, for an unknown cause. So the zero of these shifts is unsure by about that much, and those from the blank were mostly more negative than the measured ones.", "threshold_shift_of_all_cells_V": {"mean": -0.504, "standard_error": 0.078, "cells": 124, "mean_from_the_stack_with_no_layer": -0.222}, "r2SCAN": {"vacuum_step_hafnia_less_silica_eV": -0.547, "slab_gap_eV": 3.424, "highest_filled_state_shares": {"O": 0.61, "Si": 0.01, "Hf": 0.01, "Dy": 0.03, "Tl": 0.34}, "lowest_empty_state_shares": {"O": 0.52, "Si": 0.05, "Hf": 0.03, "Dy": 0.29, "Tl": 0.11}, "threshold_shift_V": -0.682, "largest_force_left_eV_per_angstrom": 0.223, "dopants": {"Dy": {"effective_coordination_number": 4.24, "oxygen_bond_angstrom": 2.198, "share_of_its_oxygens_on_Si": 0.45, "share_of_its_oxygens_on_Hf": 0.4}, "Tl": {"effective_coordination_number": 2.93, "oxygen_bond_angstrom": 2.571, "share_of_its_oxygens_on_Si": 0.38, "share_of_its_oxygens_on_Hf": 0.38}}, "Si_O_Si_bridges": 44, "oxygens_on_one_Si": 8, "O_O_bonds": 0}, "structure_from_the_learned_potentials": {"cell_angstrom": [10.5, 10.5, 29.0], "elements": "O Si O O Si Si O O O O O Si O Si O Si O O Si O O O O Si Si O Si O Si O Si O O O Si Si O O Si O O O Si O Si O Si Si Si O O O Si Si O O O Si O O O O O O O Si O O O O O O O O O Hf Hf O O O O O O O O Hf O O O O O O O Hf O O O O O O Hf Hf O O O O Hf O Hf Hf O O O Hf Hf O O O O Hf O O O Hf O Hf O O O Hf Hf Hf O Hf O Hf O Hf Hf Hf Hf O O Hf O O O O Dy Dy Dy Dy O O Tl Tl O O Dy O O Dy", "tags": "100000110010011000101101101111001010101110010001001100001110001000001010212211122222122112221212211112211111122111121221112122222222221111221111111111111111111111", "positions_angstrom": [[8.274, 9.314, 9.535], [5.124, 1.172, 6.136], [5.323, 3.706, 8.474], [8.865, 1.651, 5.839], [7.66, 2.62, 6.358], [10.136, 1.412, 6.809], [7.267, 4.638, 11.328], [3.954, 0.252, 10.421], [8.237, 4.099, 6.105], [4.528, 6.225, 8.48], [10.104, 9.178, 11.587], [8.641, 9.618, 7.966], [7.549, 8.554, 5.114], [4.229, 2.665, 13.102], [4.902, 1.207, 12.548], [0.167, 6.698, 8.5], [8.772, 8.165, 7.264], [3.753, 8.69, 8.941], [2.96, 10.036, 9.312], [9.89, 0.076, 7.687], [10.162, 1.037, 10.224], [3.599, 2.124, 14.499], [0.75, 8.021, 7.704], [0.399, 7.732, 11.527], [0.481, 10.486, 11.145], [2.434, 0.303, 8.0], [7.178, 8.681, 10.593], [7.424, 7.663, 11.794], [2.244, 3.809, 10.877], [3.386, 4.507, 9.954], [5.025, 7.752, 8.525], [9.002, 6.321, 5.296], [6.084, 1.843, 10.201], [10.246, 2.674, 7.838], [8.418, 3.585, 11.64], [6.013, 2.256, 8.671], [7.975, 2.261, 12.449], [3.163, 4.462, 7.077], [10.38, 2.502, 9.518], [10.226, 6.719, 12.603], [6.344, 9.938, 11.258], [3.552, 1.296, 5.756], [1.809, 5.321, 6.774], [1.266, 0.473, 12.474], [9.44, 5.14, 6.324], [1.423, 5.681, 8.327], [2.34, 0.419, 6.39], [0.26, 5.196, 12.833], [8.935, 7.883, 5.655], [7.305, 10.165, 7.241], [1.633, 9.823, 10.169], [9.392, 4.266, 12.847], [4.047, 4.688, 8.469], [1.264, 8.144, 6.155], [5.156, 1.198, 7.774], [0.493, 4.634, 6.054], [6.119, 7.834, 9.676], [5.39, 0.707, 11.088], [9.316, 3.439, 10.269], [9.471, 5.82, 7.801], [0.996, 1.225, 5.984], [10.416, 8.448, 5.251], [1.935, 7.968, 12.019], [2.024, 6.709, 5.908], [6.22, 2.295, 5.646], [6.49, 9.203, 6.193], [7.465, 2.416, 7.962], [5.609, 8.139, 7.049], [0.03, 7.118, 10.038], [2.268, 9.375, 5.867], [1.427, 2.847, 9.861], [5.518, 10.246, 5.458], [4.443, 5.064, 23.836], [8.305, 1.64, 19.683], [6.928, 10.313, 22.068], [8.402, 3.313, 23.455], [9.43, 6.818, 19.744], [5.549, 8.647, 19.883], [0.34, 6.896, 18.23], [1.678, 3.31, 22.069], [4.445, 8.562, 23.832], [6.925, 3.314, 22.072], [9.65, 3.322, 21.868], [4.446, 1.563, 23.833], [3.478, 9.236, 14.862], [5.813, 5.064, 22.363], [4.403, 10.315, 21.875], [3.043, 1.755, 19.596], [0.583, 3.284, 18.282], [1.678, 6.81, 22.072], [2.003, 1.558, 23.883], [9.698, 1.565, 23.821], [7.878, 10.232, 18.098], [0.564, 5.06, 22.354], [0.254, 10.215, 18.276], [7.257, 8.564, 23.884], [2.002, 5.058, 23.884], [2.876, 7.062, 18.015], [3.122, 4.958, 19.608], [5.509, 1.564, 20.312], [1.455, 1.394, 18.424], [0.567, 8.559, 22.352], [4.399, 6.815, 21.877], [5.588, 5.102, 20.245], [8.295, 8.536, 19.938], [2.394, 4.609, 16.687], [6.978, 1.686, 17.974], [2.124, 1.451, 16.568], [6.854, 8.467, 18.28], [0.568, 1.559, 22.351], [7.258, 1.562, 23.882], [5.247, 0.554, 18.044], [5.746, 8.832, 16.627], [9.272, 10.327, 19.722], [4.395, 3.277, 19.809], [2.003, 8.561, 23.883], [6.988, 1.741, 16.018], [6.927, 6.813, 22.073], [1.68, 10.311, 22.066], [1.59, 5.215, 18.307], [1.063, 4.942, 14.155], [8.013, 6.766, 18.123], [9.696, 5.066, 23.828], [9.522, 3.339, 19.688], [9.698, 8.562, 23.824], [8.404, 6.811, 23.456], [4.398, 3.318, 21.878], [9.65, 6.814, 21.867], [7.256, 5.063, 23.886], [3.148, 3.309, 23.462], [8.404, 10.312, 23.453], [5.815, 1.562, 22.361], [9.654, 10.314, 21.867], [3.15, 10.309, 23.459], [0.302, 8.529, 20.264], [6.917, 5.047, 18.62], [3.05, 8.526, 20.122], [4.186, 6.806, 19.649], [3.15, 6.809, 23.462], [5.816, 8.564, 22.361], [4.248, 10.404, 19.693], [8.299, 5.066, 20.07], [0.319, 5.09, 20.166], [1.603, 8.552, 18.721], [5.192, 3.925, 13.167], [5.669, 6.802, 14.201], [8.196, 3.552, 18.008], [0.264, 1.529, 20.21], [2.935, 9.677, 12.787], [8.258, 2.704, 14.532], [1.674, 3.196, 15.247], [4.462, 7.37, 15.889], [2.988, 2.985, 12.057], [1.195, 4.843, 11.523], [7.701, 8.313, 14.148], [0.089, 10.396, 15.248], [2.86, 10.092, 18.139], [5.627, 3.386, 18.248], [4.07, 0.43, 16.164], [10.171, 2.18, 15.105], [5.478, 6.56, 18.07], [5.884, 5.848, 12.266]]}, "structure_after_r2SCAN": {"cell_angstrom": [10.5, 10.5, 29.0], "elements": "O Si O O Si Si O O O O O Si O Si O Si O O Si O O O O Si Si O Si O Si O Si O O O Si Si O O Si O O O Si O Si O Si Si Si O O O Si Si O O O Si O O O O O O O Si O O O O O O O O O Hf Hf O O O O O O O O Hf O O O O O O O Hf O O O O O O Hf Hf O O O O Hf O Hf Hf O O O Hf Hf O O O O Hf O O O Hf O Hf O O O Hf Hf Hf O Hf O Hf O Hf Hf Hf Hf O O Hf O O O O Dy Dy Dy Dy O O Tl Tl O O Dy O O Dy", "tags": "100000110010011000101101101111001010101110010001001100001110001000001010212211122222122112221212211112211111122111121221112122222222221111221111111111111111111111", "positions_angstrom": [[8.263, 9.355, 9.521], [5.124, 1.172, 6.136], [5.323, 3.706, 8.474], [8.865, 1.651, 5.839], [7.66, 2.62, 6.358], [10.136, 1.412, 6.809], [7.23, 4.691, 10.892], [4.002, 0.254, 10.381], [8.237, 4.099, 6.105], [4.528, 6.225, 8.48], [10.131, 9.265, 11.53], [8.641, 9.618, 7.966], [7.549, 8.554, 5.114], [4.388, 2.828, 12.938], [4.913, 1.293, 12.455], [0.167, 6.698, 8.5], [8.772, 8.165, 7.264], [3.753, 8.69, 8.941], [2.988, 10.05, 9.29], [9.89, 0.076, 7.687], [10.174, 1.09, 10.175], [3.992, 2.45, 14.432], [0.75, 8.021, 7.704], [0.396, 7.807, 11.466], [0.506, 10.565, 11.095], [2.434, 0.303, 8.0], [7.213, 8.69, 10.576], [7.591, 7.643, 11.686], [2.224, 3.891, 10.915], [3.386, 4.537, 9.967], [5.025, 7.752, 8.525], [9.002, 6.321, 5.296], [6.159, 1.799, 10.17], [10.246, 2.674, 7.838], [8.348, 3.709, 11.437], [6.013, 2.256, 8.671], [7.994, 2.398, 12.291], [3.163, 4.462, 7.077], [10.415, 2.557, 9.498], [10.216, 6.878, 12.59], [6.334, 9.897, 11.28], [3.552, 1.296, 5.756], [1.809, 5.321, 6.774], [1.339, 0.569, 12.376], [9.44, 5.14, 6.324], [1.423, 5.681, 8.327], [2.34, 0.419, 6.39], [0.124, 5.325, 12.801], [8.935, 7.883, 5.655], [7.305, 10.165, 7.241], [1.663, 9.864, 10.147], [9.202, 4.522, 12.639], [4.047, 4.688, 8.469], [1.264, 8.144, 6.155], [5.156, 1.198, 7.774], [0.493, 4.634, 6.054], [6.087, 7.827, 9.716], [5.442, 0.7, 11.064], [9.383, 3.546, 10.176], [9.471, 5.82, 7.801], [0.996, 1.225, 5.984], [10.416, 8.448, 5.251], [1.953, 7.962, 11.88], [2.024, 6.709, 5.908], [6.22, 2.295, 5.646], [6.49, 9.203, 6.193], [7.465, 2.416, 7.962], [5.609, 8.139, 7.049], [-0.016, 7.15, 10.014], [2.268, 9.375, 5.867], [1.452, 2.902, 9.888], [5.518, 10.246, 5.458], [4.692, 5.277, 23.212], [8.575, 1.861, 19.093], [7.177, 10.526, 21.445], [8.652, 3.526, 22.831], [9.667, 7.017, 19.113], [5.777, 8.833, 19.305], [0.581, 7.092, 17.612], [1.927, 3.523, 21.446], [4.694, 8.775, 23.209], [7.174, 3.527, 21.449], [9.899, 3.535, 21.244], [4.695, 1.776, 23.209], [3.617, 9.312, 14.502], [6.062, 5.277, 21.739], [4.652, 10.528, 21.252], [3.307, 1.971, 18.973], [0.848, 3.472, 17.616], [1.927, 7.023, 21.448], [2.252, 1.771, 23.259], [9.947, 1.778, 23.198], [8.122, 10.427, 17.538], [0.813, 5.273, 21.731], [0.488, 10.396, 17.695], [7.506, 8.777, 23.26], [2.251, 5.271, 23.261], [3.118, 7.252, 17.418], [3.356, 5.166, 19.009], [5.785, 1.794, 19.678], [1.7, 1.566, 17.839], [0.816, 8.772, 21.728], [4.648, 7.028, 21.253], [5.842, 5.313, 19.626], [8.524, 8.719, 19.341], [2.764, 4.765, 16.129], [7.164, 1.862, 17.504], [2.275, 1.469, 15.978], [7.075, 8.683, 17.694], [0.817, 1.772, 21.728], [7.507, 1.775, 23.259], [5.513, 0.637, 17.53], [5.937, 9.015, 16.06], [9.514, 10.51, 19.123], [4.622, 3.501, 19.198], [2.252, 8.774, 23.259], [7.111, 1.82, 15.564], [7.176, 7.026, 21.449], [1.929, 10.524, 21.443], [1.85, 5.412, 17.673], [0.666, 5.014, 14.241], [8.242, 6.98, 17.498], [9.945, 5.278, 23.205], [9.786, 3.547, 19.039], [9.947, 8.775, 23.2], [8.653, 7.024, 22.832], [4.647, 3.531, 21.254], [9.9, 7.027, 21.244], [7.505, 5.276, 23.262], [3.397, 3.522, 22.838], [8.653, 10.524, 22.829], [6.064, 1.775, 21.738], [9.903, 10.527, 21.244], [3.399, 10.522, 22.835], [0.524, 8.73, 19.647], [7.159, 5.248, 17.986], [3.261, 8.688, 19.545], [4.426, 7.0, 19.076], [3.399, 7.022, 22.838], [6.065, 8.776, 21.737], [4.466, 10.589, 19.135], [8.547, 5.25, 19.419], [0.569, 5.282, 19.527], [1.838, 8.738, 18.12], [5.285, 4.082, 12.686], [5.732, 6.809, 13.832], [8.439, 3.749, 17.326], [0.516, 1.749, 19.592], [2.977, 9.694, 12.536], [8.503, 2.902, 14.355], [1.87, 3.275, 14.821], [4.586, 7.471, 15.496], [2.921, 3.1, 12.164], [1.179, 4.924, 11.581], [7.903, 8.135, 14.098], [0.235, 10.413, 14.897], [3.099, 10.284, 17.608], [5.858, 3.595, 17.646], [4.364, 0.54, 15.676], [10.378, 2.183, 14.72], [5.706, 6.758, 17.485], [5.925, 5.986, 11.859]]}, "notes_on_the_results": {"known_limit": "Where our DFT code holds a lanthanide's 4f shell in the core, it uses pslibrary's PAW files with an added f projector. That projector was set by agreement with VASP, so a repeat in VASP isn't wholly independent. "}, "run_times": ["melt and quench of 2 cells with the learned potential PET-MAD, 64 runs (162 atoms): 2,609 to 7,715 s each on 4 vCPUs (AMD EPYC, Intel Xeon).", "r²SCAN relaxation in our DFT code, 124 runs (162 atoms): 99 to 851 s each on 16 vCPUs (AMD EPYC, Intel Xeon).", "HSE06 single point in our DFT code, 4 runs (162 atoms): 441 to 795 s each on 16 vCPUs (AMD EPYC, Intel Xeon)."]}